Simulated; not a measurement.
{"formula": "PdBe12", "space_group": "I4/mmm", "property": "relaxed structure and formation energy", "method": {"name": "r²SCAN", "program": "dft", "known_error": "On alloys and other crystals with few anions or none in our tests, it missed measured formation enthalpies by 0.05 eV per atom and volumes by 1.5% on average. Its competing phases and elements may have used one too. Put on one zero, their energies agreed within 0.13 meV per atom in nine of ten, but about one magnetic run in fifty ended in another state."}, "notes": ["A learned potential took the relaxation's first steps, and DFT finished it. No distortion of lower symmetry was looked for, except any that an order of spins or orbitals brings, so the crystal may be unstable against one.", "The hull is built from a list of measured and predicted phases of these elements, in the same method. Most of those were relaxed by a learned potential and then loosely by DFT, which in a few left the potential's cell as it was.", "In our tests the cohesive energies of 22 transition metals missed by 0.4 eV per atom on average, and a compound carries its elements' errors in proportion.", "The states at the Fermi level are averaged over about 0.1 eV.", "A label such as Be1 counts that element's sites, in the structure's order.", "The formation energy is relative to fcc Pd (ferromagnetic in r²SCAN, unlike the real metal; the moments lower it by about 10 meV per atom) and hcp Be.", "Our list of phases has no other structure of this formula, so none was compared."], "structure": {"cell": {"a": 7.256, "c": 4.182}, "sites": [["Pd", "2a", 0, 0, 0], ["Be", "8f", 0.25, 0.25, 0.25], ["Be", "8i", 0.3489, 0, 0], ["Be", "8j", 0.2758, 0.5, 0]], "relaxed_in": "r²SCAN", "before_relaxation": {"source": "a calculated one from the Materials Project", "space_group": "I4/mmm", "cell": {"a": 7.273, "c": 4.182}, "sites": [["Pd", "2a", 0, 0, 0], ["Be", "8f", 0.25, 0.25, 0.25], ["Be", "8i", 0.3482, 0, 0], ["Be", "8j", 0.2745, 0.5, 0]]}}, "values": {"formation_energy_eV_per_atom": -0.058, "energy_above_hull_meV_per_atom": 88, "cohesive_energy_eV_per_atom": 3.88, "band_gap_eV": 0.0, "states_at_fermi_level_per_eV_per_atom": 0.13, "unenhanced_sommerfeld_coefficient_mJ_per_K2_per_mol_of_atoms": 0.31, "density_g_per_cm3": 3.24, "volume_Å3_per_atom": 8.47, "magnetic_order": "none", "dimensions_of_bonding": 3, "is_polar": false, "nearest_neighbours_Å": {"Be–Be": 2.09, "Pd–Be": 2.53}, "neighbours": {"Pd": "20 Be (4 at 2.53, 8 at 2.65 and 8 at 2.77 Å)", "Be1": "10 Be (2 at 2.09, 4 at 2.10 and 4 at 2.21 Å) and 2 Pd at 2.77 Å [icosahedron]", "Be2": "13 Be (9 at 2.19 to 2.28 and 4 at 2.60 Å) and 1 Pd at 2.53 Å", "Be3": "10 Be (4 at 2.10, 4 at 2.28 and 2 at 2.30 Å) and 2 Pd at 2.65 Å [distorted icosahedron]"}, "lowest_mixture_of_other_formulas": [{"formula": "Be", "share_of_atoms": 0.538}, {"formula": "PdBe5", "space_group": "F-43m", "share_of_atoms": 0.462, "formation_energy_eV_per_atom": -0.317, "structure_is_from": "the Materials Project"}], "energy_above_that_mixture_meV_per_atom": 88}, "measured": ["Measured: density 3.18 g/cm³.", "Measured: density 3.169 g/cm³ (X-ray density)."], "notes_on_the_results": {"notes": ["The relaxed crystal is itself among the listed phases, one from the Materials Project, and the Materials Project or the COD lists a sample in its space group.", "No moments survive from a start with parallel spins."]}, "run_times": {"relaxation_and_ground_state": ["r²SCAN single point, 4 runs (13 atoms): from 5 s (320 k-points, light settings) to 15 s (96 k-points, spin-polarised) on 4 vCPUs (AMD EPYC), summing to 37 s.", "r²SCAN relaxation, 2 runs (13 atoms): 7 s (360 k-points, 6 steps) and 7 s (768 k-points, 4 steps) on 16 vCPUs (AMD EPYC).", "r²SCAN single point with band energies (13 atoms, 384 k-points, bands at 195 k-points): 6 s on 16 vCPUs (AMD EPYC).", "Together these used 7.8 vCPU-minutes."]}}